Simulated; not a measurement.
{"formula": "Ra2Cu2CmNbO8", "space_group": "P4/mmm", "property": "refractive index and optical absorption", "method": {"name": "r²SCAN by independent particles, moved to HSE06's gap, without excitons, local fields, phonons or spin–orbit coupling", "program": "dft", "known_error": "In our test on PbTe, whose gap spin–orbit coupling nearly closes, this method falsely made it a solar cell of 28% efficiency."}, "notes": ["Spin–orbit coupling, which is left out, may change the gap and this spectrum.", "The onsets share the error of HSE06's gap. We have no test on such magnets, and in our tests on four magnetic dioxides of actinides HSE06 missed the measured gap by 0.3 eV on average.", "The remaining notes are on the crystal's structure and ground state.", "Nearly all the compounds of Cm and Ra from which the hull is built are copies of like elements' compounds, so a missing competing phase is likelier than usual.", "r²SCAN binds monovalent Cu in oxides too weakly against divalent Cu and the metal, by about 0.1 eV for each Cu atom in our test against measurement. So it makes Cu₂O unstable against CuO and Cu, though the real one is stable.", "With spin–orbit coupling a gap in r²SCAN is usually too narrow, so it needn't be nearer the real one than the gap without.", "r²SCAN can choose the wrong magnetic order, or give one to a crystal that really has none."], "caution": "Some of these results are doubtful; see the notes after them.", "structure": {"cell": {"a": 3.978, "c": 12.296}, "sites": [["Ra", "2g", 0, 0, 0.3049], ["Cu", "2h", 0.5, 0.5, 0.1331], ["Cm", "1a", 0, 0, 0], ["Nb", "1d", 0.5, 0.5, 0.5], ["O", "2e", 0, 0.5, 0.5], ["O", "2h", 0.5, 0.5, 0.3401], ["O", "4i", 0, 0.5, 0.1212]], "relaxed_in": "r²SCAN", "starting_structure": "a guess, made by putting other elements into another crystal's structure, with its cell estimated from like compounds, by learned potentials and a fit to DFT's volumes"}, "values": {"refractive_index_at_long_wavelengths": 2.36, "electronic_permittivity": 5.57, "refractive_index_at_589_nm": 2.67, "refractive_index_at_589_nm_by_polarisation": {"across c": 2.87, "along c": 2.21}, "birefringence_at_long_wavelengths": 0.334, "birefringence_at_589_nm": 0.659, "abbe_number": null, "onset_of_direct_absorption_at_1_per_μm_eV": 2.14, "onset_above_band_gap_eV": 0.02, "onset_of_direct_absorption_at_10_per_μm_eV": 2.68, "direct_absorption_at_589_nm_per_μm": 0, "efficiency_of_an_ideal_solar_cell_0.5_μm_thick_by_direct_absorption_percent": 17.7}, "ground_state": {"method": "r²SCAN", "program": "dft", "energy_above_hull_meV_per_atom": 18, "magnetic_order": "antiferromagnetic"}, "notes_on_the_results": {"notes": ["Spin–orbit coupling takes much of r²SCAN's gap, so this spectrum, which lacks it, may be far from the real one.", "Every transition is moved up by 1.71 eV, which makes the least direct gap 2.12 eV, as in HSE06. That is also its band gap.", "The transition across r²SCAN's least direct gap is weak: its Kane energy 2|p|²/m is 0.02 eV, as a mean over polarisations (0.04 across c and 0.00 along c). That is summed over the 2 transitions within about 0.03 eV of the lowest. No transition at that point up to 3.0 eV higher has a mean Kane energy of 1 eV.", "Some polarisation reaches 1 per μm at 2.13 eV, and at 2.52 eV all of them do, a spread of 0.38 eV. By axis, it is first reached at 2.13 eV across c and 2.52 eV along c. In between, the strongest absorption falls back to 1.6 per μm, at 2.30 eV.", "Up to 9 eV, the mean ε₂, smoothed by 0.1 eV, has peaks of 6.1 at 3.3 eV and 5.1 at 6.4 eV.", "The mean index rises by 0.4405 from 656 to 486 nm, for an Abbe number of 3.8, which doesn't count, since the crystal absorbs at or near those wavelengths.", "Sunlight (AM1.5G) offers 12.0 mA/cm² above the band gap of 2.12 eV, of which a film 500 nm thick on a mirror, with no reflection at its front, absorbs 10.6. With only the radiative loss of a perfect absorber with that gap, a film's efficiency would be 17.7%. That is as uncertain as the absorption near the edge.", "The shift exceeds the gap that it corrects, so the strength of the absorption near the edge is uncertain. Where that absorption is strong, the index is uncertain too, even at long wavelengths. In a magnet one shift for all transitions is crude, and those within an ion's own shell, which colour many such crystals, are missing. With Cm, spin–orbit coupling could lower the edge by anything from almost nothing to about 1.2 eV, and no value from this spectrum is corrected for that. If p, d or f levels of Cm form a band edge, spin–orbit coupling mixes them, which can brighten a weak or forbidden transition, though not one that parity forbids, and can shrink the spread between polarisations. r²SCAN misplaces the f levels of Cm, so the transitions from or to them are unreliable.", "The remaining notes are on the crystal's structure and ground state.", "Without a U, the gap in r²SCAN of a compound with moments on an open d shell can be several times too narrow."]}, "run_times": {"this_property": ["HSE06 single point with band energies (28 atoms, 18 k-points, bands at 3 k-points, spin-polarised): 12 min on 32 vCPUs (Intel Xeon).", "r²SCAN single point with independent-particle optics, 2 runs (28 atoms, 100 k-points, spin-polarised): 2.1 min (1 k-point for the optics, 87 empty bands) and 51 min (138 empty bands, k·p interpolation between the k-points) on 16 vCPUs (Intel Xeon).", "Together these used 21 vCPU-hours."]}}